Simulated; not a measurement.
{"formula": "BiCdO2Cl", "space_group": "P2_1/m", "property": "lattice thermal conductivity", "of": {"temperature_K": 300}, "method": {"name": "the phonons' Boltzmann equation with three-phonon, four-phonon and isotope scattering, and wave-like tunnelling between branches, on forces from r²SCAN+rVV10", "program": "The DFT code, phono3py 4.13 and FourPhonon 1.3, with our own scripts for the force constants", "known_error": "In our test of r²SCAN near 300 K on 44 crystals that are bonded in three dimensions, it lay typically 13% above single crystals' measured values and 50% above polycrystals', and one in ten was off by a factor of 2."}, "notes": ["The conductivity is a mean over directions, for the perfect lattice as it is at 0 K, whether or not that survives to this temperature.", "The force constants were fitted to the forces in 142 randomly displaced supercells, with Born charges found by perturbation theory with r²SCAN.", "The strongest bonds set the cubic forces' share, which says little of a loosely held atom.", "The carriers' medians are weighted by the heat that each mode carries, and that of the free path needn't be the product of the other two. These medians follow whichever modes still carry the heat, so more scattering can raise them.", "The carriers' speed along a direction is only its part that way, and the figures that name no direction are of the mean.", "Branches are counted from the lowest at each wavevector.", "The phonons' mesh has 945 wavevectors, and a listed mode's share of the heat is that of all its equivalent wavevectors together. The modes nearest Γ also stand for the longer waves that the mesh misses, so their shares, and those of the lowest frequencies, depend on the mesh.", "Tunnelling between branches is in the conductivity, and is left out of the shares of the heat and of the medians.", "Wavevectors q are in the reciprocal axes of the conventional cell.", "The vibrations are calculated without spin–orbit coupling, which can shift them with such heavy atoms.", "The remaining notes are on the crystal's structure and ground state.", "Without spin–orbit coupling, a wide gap in r²SCAN+rVV10 of an oxide of Bi is typically within about 10% of the measured edge of absorption."], "values": {"conductivity_W_per_m_K": 2.5, "conductivity_by_axis_W_per_m_K": {"a": 1.2, "b": 3.8, "c": 2.6}, "principal_conductivities_W_per_m_K": [1.0, 2.6, 3.8], "isotopically_pure_conductivity_W_per_m_K": 2.5, "conductivity_in_100_nm_grains_W_per_m_K": 1.9, "conductivity_by_axis_within_one_100_nm_grain_W_per_m_K": {"a": 0.82, "b": 3.2, "c": 1.8}, "frequency_below_which_heat_is_carried_in_100_nm_grains_cm-1": {"50%": 49, "90%": 374}, "percent_of_heat_by_the_lowest_three_branches_in_100_nm_grains": 63, "lattice_thermal_diffusivity_mm2_per_s": 1.3, "isochoric_heat_capacity_MJ_per_m3_K": 1.95, "heat_carriers": {"median_free_path_nm": 16, "median_speed_km_per_s": 1.8, "median_lifetime_ps": 8.8, "percent_of_heat_capacity_that_carries_half_the_heat": 1.6}, "heat_carriers_along_the_best_direction": {"median_speed_km_per_s": 1.7, "median_lifetime_ps": 6.2, "percent_of_heat_capacity_that_carries_half_the_heat": 2.4}, "heat_carriers_along_the_worst_direction": {"median_speed_km_per_s": 1.2, "median_lifetime_ps": 17, "percent_of_heat_capacity_that_carries_half_the_heat": 0.31}, "frequency_below_which_heat_is_carried_cm-1": {"50%": 39, "90%": 322}, "percent_of_heat_by_frequency_cm-1": {"0 to 50": 62, "50 to 100": 19, "100 to 150": 5, "150 to 200": 2, "200 to 250": 2, "250 to 300": 0, "300 to 350": 2, "350 to 400": 3, "400 to 450": 2, "over 450": 3}, "percent_of_heat_by_branch": {"1": 24, "2": 26, "3": 22, "4": 4, "5": 2, "6": 1, "7 to 30": 22}, "modes_that_carry_the_most_heat": [{"branch": 2, "at": "q = (0, 0, 1/7)", "equivalent_wavevectors": 2, "frequency_cm-1": 16, "speed_km_per_s": 2.6, "lifetime_ps": 96, "percent_of_heat": 2.6}, {"branch": 3, "at": "q = (0, 1/15, 1/7)", "equivalent_wavevectors": 4, "frequency_cm-1": 35, "speed_km_per_s": 4.0, "lifetime_ps": 22, "percent_of_heat": 2.4}, {"branch": 3, "at": "q = (0, 0, 1/7)", "equivalent_wavevectors": 2, "frequency_cm-1": 25, "speed_km_per_s": 3.8, "lifetime_ps": 36, "percent_of_heat": 2.2}, {"branch": 2, "at": "q = (0, 1/15, 0)", "equivalent_wavevectors": 2, "frequency_cm-1": 14, "speed_km_per_s": 2.6, "lifetime_ps": 81, "percent_of_heat": 1.9}, {"branch": 3, "at": "q = (0, 1/15, 0)", "equivalent_wavevectors": 2, "frequency_cm-1": 22, "speed_km_per_s": 3.9, "lifetime_ps": 35, "percent_of_heat": 1.8}, {"branch": 3, "at": "q = (1/9, 0, 0)", "equivalent_wavevectors": 2, "frequency_cm-1": 19, "speed_km_per_s": 3.0, "lifetime_ps": 49, "percent_of_heat": 1.8}, {"branch": 3, "at": "q = (1/9, 1/15, 0)", "equivalent_wavevectors": 4, "frequency_cm-1": 27, "speed_km_per_s": 3.6, "lifetime_ps": 19, "percent_of_heat": 1.6}, {"branch": 1, "at": "q = (1/9, 0, 1/7)", "equivalent_wavevectors": 2, "frequency_cm-1": 14, "speed_km_per_s": 2.2, "lifetime_ps": 98, "percent_of_heat": 1.4}], "heat_capacity_weighted_anharmonic_linewidth_percent_of_frequency": 3.7, "cubic_forces_at_classical_thermal_displacements_percent_of_harmonic": 17, "four_phonon_percent_of_heat_carrying_phonons_scattering": 14, "tunnelling_percent_of_conductivity": 8}, "structure": {"cell": {"a": 6.035, "b": 4.132, "c": 7.586, "beta": 101.66}, "sites": [["Bi", "2e", 0.193, 0.25, 0.406], ["Cd", "2e", 0.1616, 0.25, 0.9083], ["O", "2e", 0.956, 0.25, 0.5921], ["O", "2e", 0.9876, 0.25, 0.1467], ["Cl", "2e", 0.5448, 0.25, 0.8171]], "relaxed_in": "r²SCAN+rVV10", "starting_structure": "a measured one from the Crystallography Open Database"}, "ground_state": {"method": "r²SCAN+rVV10", "program": "dft", "energy_above_hull_meV_per_atom": 0, "magnetic_order": "none"}, "notes_on_the_results": {"notes": ["The direction of the lowest principal value lies 8° from the normal to b and c.", "The conductivity would be 16% higher without four-phonon scattering, and 1% lower in the relaxation-time approximation.", "Our own correction for the longest sound waves, which phono3py's mesh samples poorly, gives 10% of the conductivity.", "The grains' walls are taken to scatter every phonon. The conductivity in grains includes 0.20 W/(m K) of tunnelling, which was calculated again with the walls' scattering added to the modes' widths. The values by axis within one grain include tunnelling.", "Tunnelling isn't calculated again for the mean values without four-phonon scattering and with one isotope of each element, but is held at 0.20 W/(m K).", "By the fitted force constants, the lowest optical mode at Γ is 71 cm⁻¹, moving the atoms mostly along b, with 89% of its kinetic energy on Cl; and the lowest mode of the waves that double the cell, at q = (1/2, 0, 0), is 20 cm⁻¹, moving the atoms mostly along b, with 58% of its kinetic energy on Bi and 33% on Cd. Under 40 cm⁻¹ the fit can be off by tens of cm⁻¹, and can hide a weak instability. A mode can be low because its atoms are heavy, so these shares needn't show which atom is held most loosely.", "A separate calculation of its harmonic spectrum, by frozen waves, found no imaginary mode at its own wavevectors."]}, "run_times": {"this_property": ["Drawing of randomly displaced supercells: 2 s on 4 vCPUs (Intel Xeon).", "r²SCAN+rVV10 single point, 54 runs: from 10 s (30 atoms, 4 k-points) to 26 s (50 atoms, 3 k-points) on 4 vCPUs (AMD EPYC), summing to 16 min.", "r²SCAN+rVV10 single point, 92 runs: from 7 s (40 atoms, 6 k-points) to 16 s (50 atoms, 10 k-points) on 16 vCPUs, summing to 16 min.", "r²SCAN DFPT permittivity and Born charges with their ground state (10 atoms, 48 k-points, further k-points of its own for the field's response): 30 s on 16 vCPUs (Intel Xeon).", "phono3py and FourPhonon, phonon Boltzmann transport with three-phonon scattering and randomly sampled four-phonon processes, after a fit of force constants to given forces (10 atoms, 945 three-phonon q-points): 5.1 min on 16 vCPUs (Intel Xeon).", "Together these used 6.7 vCPU-hours."]}}